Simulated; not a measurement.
{"formula": "Sr3As4", "space_group": "Fdd2", "property": "self-trapping of a carrier as a small polaron", "of": {"carrier": "hole"}, "method": {"name": "r²SCAN+rVV10 supercell at one k-point, searched from several distortions in PBEsol, with the carrier's self-interaction avoided by taking its energy from an orbital of the distorted, neutral cell and its forces from a run with a twentieth of it", "program": "VASP 6.6.1, with our DFT code for the permittivities", "known_error": "In 34 cases in oxides and halides, of which only three were free holes, it agreed with measurement on whether a carrier traps itself."}, "notes": ["A starting distortion around a single atom was calculated for As and Sr."], "caution": "The crystal's structure or ground state is in some doubt; see the notes after the results.", "values": {"trapping_energy_eV": 0.0}, "structure": {"cell": {"a": 14.845, "b": 17.854, "c": 5.975}, "sites": [["Sr", "8a", 0, 0, 0], ["Sr", "16b", 0.002, 0.1672, 0.4745], ["As", "16b", 0.0859, 0.3299, 0.4811], ["As", "16b", 0.0859, 0.4978, 0.001]], "relaxed_in": "r²SCAN+rVV10", "starting_structure": "a measured one from the Crystallography Open Database"}, "ground_state": {"method": "r²SCAN+rVV10", "program": "our DFT code", "energy_above_hull_meV_per_atom": 0, "magnetic_order": "none"}, "notes_on_the_results": {"notes": ["The supercell has 56 atoms, and its images lie 12.0 Å apart. In that cell, at one mean-value k-point, away from Γ, VASP relaxed seven starting distortions with PBEsol, in which none bound the hole, and then the likeliest of them with r²SCAN+rVV10. In r²SCAN+rVV10, at that k-point, the undistorted cell's highest filled orbital is 87% on As and 13% on Sr, counting only what lies within spheres about the atoms.", "No self-trapped hole was found. From the likeliest starting structure it spread too far to count as localised in both functionals, even when the forces that it exerts on the atoms were artificially increased. So the trapping energy is given as 0. A large polaron, wider than the cell, isn't ruled out.", "The remaining notes are on the crystal's structure and ground state.", "At its size, the gap in r²SCAN+rVV10 is typically 20 to 40% too narrow, by our tests, and can be under half the real one."]}, "run_times": {"this_property": ["Our DFT code, r²SCAN single point, 2 runs (14 atoms): 14 s (24 k-points) and 41 s (160 k-points) on 4 vCPUs (AMD EPYC).", "Our DFT code, r²SCAN single point with band energies (14 atoms, 81 k-points, bands at 89 k-points): 86 s on 16 vCPUs (Intel Xeon).", "Our DFT code, r²SCAN single point with band energies (14 atoms, 81 k-points, bands at 18 k-points): 38 s on 4 vCPUs (AMD EPYC).", "Our DFT code, r²SCAN DFPT Γ-point phonons, permittivity and Born charges with their ground state (14 atoms, 81 k-points, further k-points of its own for the field's response): 3.0 min on 16 vCPUs (AMD EPYC).", "pydefect, finite-size charge corrections: 3 s on 4 vCPUs (AMD EPYC)."]}}